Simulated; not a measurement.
{"formula": "Na7PaO6", "space_group": "R3", "property": "effective masses", "method": {"name": "r²SCAN without spin–orbit coupling or phonons, as the bare bands' conductivity masses, averaged over each edge's carriers at 300 K", "program": "The DFT code and BoltzTraP2 26.3.1"}, "notes": ["A carrier's mass is the harmonic mean over directions.", "The distance to the next band is the least at one k-point, among the states within 0.1 eV of the edge.", "In reality an actinide's 5f bands are much changed by spin–orbit coupling and by correlation, which are left out, so the figures for any edge that is made of them are only a rough guide.", "Coordinates of k are in the reciprocal axes of the conventional cell.", "The remaining notes are on the crystal's structure and ground state.", "Few compounds of Pa have been made, so a missing competing phase is likelier than usual.", "Where empty 5f levels set the gap, that in r²SCAN can be far narrower than a hybrid functional's, and we haven't tested it against measurement.", "With spin–orbit coupling a gap in r²SCAN is usually too narrow, so it needn't be nearer the real one than the gap without."], "caution": "Some of these results are doubtful; see the notes after them.", "structure": {"cell": {"a": 6.553, "c": 16.127}, "sites": [["Na", "3a", 0, 0, 0], ["Na", "9b", 0.0084, 0.3999, 0.4569], ["Na", "9b", 0.0209, 0.7451, 0.5707], ["Pa", "3a", 0, 0, 0.3471], ["O", "9b", 0.0644, 0.6721, 0.0925], ["O", "9b", 0.0704, 0.3643, 0.9365]], "relaxed_in": "r²SCAN", "starting_structure": "a calculated one from the Alexandria database"}, "values": {"electron_mass_mₑ": 0.64, "electron_masses_by_direction_mₑ": {"in the ab plane": 0.65, "along c": 0.63}, "electron_density_of_states_mass_mₑ": 0.63, "effective_density_of_conduction_states_at_300_K_per_cm3": 1.3e+19, "conduction_bottom_at": "Γ", "distance_to_the_next_conduction_band_eV": 0.47, "hole_mass_mₑ": 4.6, "hole_masses_by_direction_mₑ": {"in the ab plane": 5.5, "along c": 3.5}, "hole_density_of_states_mass_mₑ": 12, "effective_density_of_valence_states_at_300_K_per_cm3": 1e+21, "valence_top_at": "zone-boundary point k = (0.5, 0, 0.5)", "distance_to_the_next_valence_band_eV": 0.0}, "ground_state": {"method": "r²SCAN", "program": "dft", "energy_above_hull_meV_per_atom": 62, "magnetic_order": "none"}, "notes_on_the_results": {"on_the_method": {"known_error": "We have no test on bands as narrow as its holes', whose masses depend strongly on the functional, and whose real carriers often hop as small polarons."}}, "run_times": {"this_property": ["r²SCAN single point with band energies (14 atoms, 4×4×4 k-mesh, bands at 56 k-points): 19 s on 4 vCPUs (Intel Xeon).", "r²SCAN single point with band energies, 4 runs (14 atoms, 4×4×4 k-mesh): from 13 s to 41 s (both of those: bands at 320 k-points) on 16 vCPUs, summing to 1.7 min.", "BoltzTraP2, band interpolation and Boltzmann transport (14 atoms, 7 bands, 446 irreducible k-points): 9 s on 4 vCPUs (AMD EPYC).", "Together these used 29 vCPU-minutes."]}}